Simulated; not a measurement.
{"formula": "CaAl2Si2O7(OH)2·H2O", "space_group": "Cmcm", "property": "the elastic constants, and the bulk, shear and Young's moduli, in a hybrid", "method": {"name": "small strains in a hybrid, starting from the crystal as relaxed in B3LYP", "program": "dft", "run_in": "B3LYP", "in_general": "The crystal is strained slightly along each independent direction, in the hybrid that relaxed it and its own magnetic order. Each cell's atoms are relaxed on a coarse k-mesh, and r²SCAN's change of stress on a fine one corrects for that, except in a magnetic or correlated insulator, or where a strain nearly closes r²SCAN's gap. The moduli are Hill's means at 0 K. The DFT code relaxes the crystal and each strained cell's atoms, and gives the stresses. Our own scripts combine them and fit the constants."}, "values": {"bulk_modulus_in_GPa": null, "shear_modulus_in_GPa": null, "Young's_modulus_in_GPa": null}, "structure": {"cell": {"a": 5.878, "b": 8.902, "c": 13.208}, "sites": [["Ca", "4c", 0, 0.1637, 0.25], ["Al", "8d", 0.25, 0.25, 0], ["H", "8f", 0, 0.0377, 0.563], ["H", "8f", 0, 0.1625, 0.6887], ["Si", "8f", 0, 0.4827, 0.6326], ["O", "4c", 0, 0.4523, 0.25], ["O", "4c", 0, 0.8972, 0.25], ["O", "8f", 0, 0.1443, 0.5515], ["O", "8f", 0, 0.3604, 0.0661], ["O", "16h", 0.227, 0.3824, 0.6147]], "relaxed_in": "B3LYP", "starting_structure": "a measured one from the Crystallography Open Database"}, "notes_on_the_results": {"notes": ["There are no elastic constants in B3LYP. The strained cells are first relaxed in r²SCAN, from B3LYP's structure. There a strain of about 1% moves atoms by up to 0.23 Å, too far for the stresses to be taken as linear in it. So in that functional, and at that lattice, the crystal is very soft along that motion, or unstable. Atoms of the site O2 move furthest, one of them roughly along a, under the strain ε₃ = −1%, ε₆ = +1.5% (x along a and y in the plane of a and b)."]}, "run_times": {"this_calculation": ["r²SCAN relaxation in a fixed cell for the elastic constants, 7 runs (38 atoms, 64 k-points): from 14 s (5 steps) to 42 s (7 steps) on 16 vCPUs (AMD EPYC), summing to 2.6 min."]}}